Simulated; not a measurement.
{"defect": "a vacancy of O", "passivant": "H and OH", "place": "0.1 Å into the amorphous SiO₂ from interface 1, the upper (001) face of Si₀.₇₅Ge₀.₂₅ under SiO₂", "stack": "HfO₂/SiO₂ on Si₀.₇₅Ge₀.₂₅(001)", "series": ["the passivants of one O vacancy (at O99, a vacancy of O) in a stack of HfO₂/SiO₂ on Si₀.₇₅Ge₀.₂₅(001), by the passivant", "H and OH, at the vacancy that O99 leaves in a stack of HfO₂/SiO₂ on Si(001), and in stacks of the same bonding, by the channel's share of Ge"], "model": "The clean cell has 289 atoms and is 10.9 × 10.9 Å in the plane. It repeats 16 Å of Si₀.₇₅Ge₀.₂₅, 6 Å of amorphous SiO₂, 10 Å of amorphous HfO₂ and 6 Å of amorphous SiO₂, with no vacuum. The cell is a periodic stack of 16 Å of Si₀.₇₅Ge₀.₂₅(001), at Si's r²SCAN lattice in the plane, and 10 Å of amorphous HfO₂, of about 9.5 g/cm³, with 6 Å of amorphous SiO₂ between them on each side. The alloy is ordered, and its outermost plane on each face is all Si. The channel's two faces have 24 Si–O and 4 Si–H bonds, and 2 Si–Si between their own atoms. The film has just enough oxygen to close every shell. The learned potentials NEP89 and PET-MAD melted the film and cooled it over about 160 ps, with restraints that kept the faces' chosen bonds, the layers and a small dipole, and kept it from crystallising. It was chosen from several such quenches for a clean gap and a weak field in the channel, in r²SCAN, as HfO₂/SiO₂ on Si(001), whose elements were then changed. r²SCAN made and undid 12 defects in it, to let it settle, and relaxed its atoms and its period. A real interface has many local structures, and this is only one model.", "method": "Plane-wave PAW DFT in our DFT code, with waves that fade out about a cutoff of 510 eV and end at 561, the one k-point (¼, ¼, ¼) and 0.01 eV of Gaussian smearing. The meta-GGA r²SCAN and the screened hybrid HSE06 each relaxed all the atoms, at a fixed lattice. The learned potential PET-MAD, which knows no charge, relaxed 48 starts of the bare defect and 62 with the passivant, and proposed their forms. Rough neutral single points, and then the relaxed states' orbitals, suggested which charges could be stable with the Fermi level between about -1.6 and 2.5 eV on HSE06's scale below. No charge past ±4 was tried, nor past ±2 in a cell that differs from the clean one only by an O atom or an added H. r²SCAN relaxed the likeliest forms, and any that were built by rule, with the charge +2, 0, −1 or −2 when bare and +2, +1, 0, −1 or −2 with the passivant. In each charge that the bare defect or the passivated one held, it also relaxed any new form among the lowest two that another learned potential found from those forms and 32 or more distortions. For the bare and the passivated defect that search had two rounds, whose starts and forms are counted together, repeats included. The second had more and other distortions, and handed up to twice as many forms to r²SCAN. HSE06 relaxed the lowest of them, and further starts. Each charge's lowest state was then solved again with a free spin and a search for lower electronic states. A charge counts only if it stays at the defect, and its periodic images are removed by this study's own solution of Komsa and Pasquarello's model for layered dielectrics. The single points are only of the charges that HSE06 holds. So small a cell can't show a shallow level. A layer's band edges are calculated apart, in the same functional on a k-mesh, and lined up by the potential at its inner atoms. They are the bulk material's, and lack a thin layer's confinement, though a monolayer's are those of the lone sheet. A crystal's have r²SCAN's shift from spin–orbit coupling, which nothing else has, and a glass's lie in the tails of its bands. No energy has vibrations or temperature.", "known_errors": "Against 10 measured activation energies of H₂'s reaction with dangling bonds and of the H's loss, with zero-point terms, HSE06 was 0.35 eV off on average (16% of their size). That missed our marks, but beat predicting no change between like cases. The others' mean misses were: HISS 0.36 eV (17%), r²SCAN 0.39 eV (18%). At the Si and Ge of a channel, its barriers counted from H₂ in the gas were on average 0.33 eV too low (21%), and its energies to free an H atom 0.48 eV too high (18%). Some of the measured barriers count from H₂ dissolved in the oxide, which could move that first error by 0.1 eV (6%) either way. Those are all in Si, SiGe, SiC or SiO₂, and no other material's, passivant's or step's energy was checked. r²SCAN's anharmonic X–H stretches were on average 2.6% from 12 measured ones, some of them on free surfaces. That failed our check, as it did no better between like cases than predicting no change. Against 10 measured levels of dangling bonds at Si and SiC under SiO₂, HSE06 was 0.58 eV off on average (28% of the gap). That failed our check, as it did no better between like cases than predicting no change. On Si its +1/0 levels were on average 0.31 eV too low (28%), and its 0/−1 levels 0.13 eV too high (12%). On SiC those of a C adatom over a second-layer C, which may not be the measured centre, were 2.01 eV too high (62%). Against 46 measured levels of main-group defects in bulk crystals, placed in the middle of such stacks' channels, HSE06 gave a value for 43, and was 0.13 eV off on average (7% of the gap). That missed our marks, but beat predicting no change between like cases. Against 24 measured levels of transition metals placed likewise, HSE06 was 0.18 eV off on average (13% of the gap). That passed our check. Against 9 measured levels in insulators, which are less surely assigned, HSE06 gave a value for 7, and was 0.54 eV off on average (8% of the insulator's calculated gap), mostly too low. That missed our marks, but beat predicting no change between like cases. Against 36 measured valence offsets at insulators, HSE06 was 0.73 eV off on average (36% of their size), mostly too low. That missed our marks, but beat predicting no change between like cases. HSE06's isotropic hyperfine couplings were a median of 22% from 9 measured ones. That missed our marks, but beat predicting no change between like cases. This stack's HSE06 barrier for holes from amorphous HfO₂ into amorphous SiO₂, as a mean over its interfaces, is 0.54 eV (53%) under the median of 2 laboratories' measurements. A 4×4 k-mesh moved r²SCAN's formation energies of seven defects by up to 0.03 eV (about 1%) in a stack on Si that is 12 Å wide, and a Si vacancy's by 0.18 eV (about 5%) in one of 11 Å. The search for forms had one round unless the method says two, and it can miss a lower one, above all in a glass. After one round, a harder search put some charge over 0.1 eV lower in r²SCAN in 18 of 70 random defects, by 0.55 eV on average (19% of those formation energies) and up to 1.3. After two, a third round did so in 8 of 50 others, by 0.47 eV on average (23% of those formation energies) and up to 1.0. A state with fewer than two unpaired electrons had our DFT code's light search for lower electronic states, and its standard one lowered none of 180 such states. In 139 defects, VASP's r²SCAN levels on the same structures differed by 0.02 eV on average (0.8% of the first layer's HSE06 gap). In 73 cases drawn at random, a wider search from another seed found a passivated form over 0.1 eV lower in r²SCAN for 21, by up to 3.44 eV (74% of its binding energy). In 69 cases, VASP's r²SCAN binding energy on the same structures differed by 0.03 eV on average (0.5%).", "notes": ["In each charge the search preferred forms in which each group stays whole. One with other bonds can be lower.", "Bare: The defect may have further levels in its own layer's wider gap, since a charge whose orbital lies in the bands of Si₀.₇₅Ge₀.₂₅ can't be kept on it here.", "Bare: At a level outside the gap of Si₀.₇₅Ge₀.₂₅, one of the two charges would in time give its carrier to those bands. It stays at the defect here, since this thin cell's gap is wider or its own atoms hold it.", "With the passivant: Other charges were tried only in r²SCAN, which gave none that HSE06 took up. This cell can't show a shallow level.", "With the passivant: The defect may have further levels in its own layer's wider gap, since a charge whose orbital lies in the bands of Si₀.₇₅Ge₀.₂₅ can't be kept on it here."], "conventions": "Edges, levels and orbitals count from each functional's own valence edge of Si₀.₇₅Ge₀.₂₅, where that layer comes nearest to the bare defect. A built-in field makes that edge vary with depth, which moves any energy that changes the charge. A binding energy is what it takes to remove the passivant, and a reaction energy is negative where passivation gives energy off. An energy at an edge or at mid-gap has the Fermi level there in Si₀.₇₅Ge₀.₂₅, and each defect in its lowest held charge. Atoms keep their numbers in the clean stack, added ones follow those, and z runs across the layers. Each near atom is at its periodic image nearest the defect, so a bond may cross the cell's edge. An IAO charge is an atom's charge in our DFT code's intrinsic atomic orbitals.", "band_edges_eV": {"HSE06": {"Si₀.₇₅Ge₀.₂₅": {"valence": 0.0, "conduction": 0.91}, "amorphous SiO₂": {"valence": -4.21, "conduction": 3.26}, "amorphous HfO₂": {"valence": -3.45, "conduction": 2.1}}, "HISS": {"Si₀.₇₅Ge₀.₂₅": {"valence": 0.0, "conduction": 1.17}, "amorphous SiO₂": {"valence": -4.72, "conduction": 3.82}, "amorphous HfO₂": {"valence": -3.9, "conduction": 2.45}}, "TASK": {"Si₀.₇₅Ge₀.₂₅": {"valence": 0.0, "conduction": 0.84}, "amorphous SiO₂": {"valence": -3.98, "conduction": 4.51}, "amorphous HfO₂": {"valence": -3.18, "conduction": 2.13}}, "r²SCAN": {"Si₀.₇₅Ge₀.₂₅": {"valence": 0.0, "conduction": 0.57}, "amorphous SiO₂": {"valence": -3.6, "conduction": 2.76}, "amorphous HfO₂": {"valence": -2.92, "conduction": 1.53}}, "G₀W₀ from HSE06, in the bulk crystal, on HSE06's scale, with no like correction to the defect's levels": {"known_error": "G₀W₀'s edges aren't shown to be better than the hybrids'. It has no vertex terms or vibrations, its gap of Si is 1.41 eV, or 26% over the 1.12 measured at room temperature, and a start from r²SCAN made seven crystals' gaps 6 to 15% narrower.", "Si₀.₇₅Ge₀.₂₅": {"valence": -0.55, "conduction": 0.63}}}, "binding_energy_eV": {"against a free H atom and a free OH radical": {"with both in charge 0": {"HSE06": 5.95, "HISS": 6.15, "r²SCAN": 6.2}, "at the valence edge": {"HSE06": 5.95, "HISS": 6.15, "r²SCAN": 6.2}, "at mid-gap": {"HSE06": 5.95, "HISS": 6.15, "r²SCAN": 6.2}, "at the conduction edge": {"HSE06": 5.95, "HISS": 6.15, "r²SCAN": 6.2}}}, "reaction_energy_at_mid-gap_eV": {"exchanging atoms with H₂ molecules and O₂ molecules": {"HSE06": -3.3, "HISS": -3.66, "r²SCAN": -3.42}, "from H₂O": {"HSE06": -0.68, "HISS": -0.9, "r²SCAN": -0.94}}, "effect on the gap of Si₀.₇₅Ge₀.₂₅": {"bare, it is neutral across the gap; with the passivant, it is neutral across the gap": ["HSE06", "HISS", "r²SCAN"]}, "lowest_held_charges_as_the_Fermi_level_rises_through_that_gap": {"bare": {"HSE06": ["0"], "HISS": ["0"], "TASK": ["0"], "r²SCAN": ["0"]}, "passivated": {"HSE06": ["0"], "HISS": ["0"], "r²SCAN": ["0"]}}, "charge_transition_levels_eV": {"bare": {"0/−1, which are never the lowest together in HSE06": {"HSE06": 2.83, "HISS": 3.16, "TASK": 3.09, "r²SCAN": 2.49}, "0/−2": {"HSE06": 2.02, "HISS": 2.37, "TASK": 2.11, "r²SCAN": 1.74}, "−1/−2, which are never the lowest together in HSE06": {"HSE06": 1.21, "HISS": 1.58, "TASK": 1.12, "r²SCAN": 1.0}}, "passivated": "No deep level was found."}, "agreement_of_the_functionals": {"spread_of_the_binding_energy_at_mid-gap": "0.25 eV, or 4% of HSE06's binding energy", "all_give_the_reaction_with_the_elements_one_sign": true, "all_give_one_effect_on_the_gap": true}, "bare_at_mid-gap_in_HSE06": [{"charge": "0", "net_spin_moment_mu_B": 0, "atoms": [{"atom": "Si96", "bonds_angstrom": {"O107": 1.674, "Si88": 2.378, "Ge87": 2.461, "Si95": 2.496}, "bond_angles_degrees": [98.4, 101.8, 106.6, 111.4, 114.9, 121.8], "iao_charge": 0.57, "iao_charge_in_the_clean_stack": 1.1}, {"atom": "Si95", "bonds_angstrom": {"O106": 1.65, "Si84": 2.376, "Si85": 2.404, "Si96": 2.496}, "bond_angles_degrees": [103.3, 104.0, 108.4, 110.6, 112.2, 118.3], "iao_charge": 0.56, "iao_charge_in_the_clean_stack": 1.07}], "distances_across_the_defect_angstrom": {"Si96–Si95": 2.5}, "new_bonds_angstrom": {"Si95–Si96": 2.5}, "largest_move_of_a_host_atom_angstrom": {"within 5 Å": 0.4, "beyond": 0.12}, "included_correction_for_periodic_images_eV": 0.0}], "passivated_in_HSE06": [{"charge": "0", "net_spin_moment_mu_B": 0, "atoms": [{"atom": "H290", "bonds_angstrom": {"Si96": 1.494}, "iao_charge": -0.17}, {"atom": "O291", "bonds_angstrom": {"H292": 0.961, "Si95": 1.671}, "bond_angles_degrees": [114.0], "iao_charge": -0.83}, {"atom": "H292", "bonds_angstrom": {"O291": 0.961}, "iao_charge": 0.41}, {"atom": "Si96", "bonds_angstrom": {"H290": 1.494, "O107": 1.679, "Si88": 2.338, "Ge87": 2.42}, "bond_angles_degrees": [93.6, 98.9, 102.4, 106.6, 117.6, 129.3], "iao_charge": 0.76, "iao_charge_in_the_clean_stack": 1.1}, {"atom": "Si95", "bonds_angstrom": {"O106": 1.635, "O291": 1.671, "Si84": 2.342, "Si85": 2.387}, "bond_angles_degrees": [100.9, 101.8, 107.9, 109.5, 112.4, 122.9], "iao_charge": 1.05, "iao_charge_in_the_clean_stack": 1.07}], "distances_across_the_defect_angstrom": {"Si96–Si95": 3.99}, "new_bonds_angstrom": {"Si95–O291": 1.67, "Si96–H290": 1.49, "O291–H292": 0.96}, "largest_move_of_a_host_atom_angstrom": {"within 5 Å": 0.74, "beyond": 0.06}, "included_correction_for_periodic_images_eV": 0.0, "near_atoms_angstrom": {"O291": [-0.7, -0.73, -0.09], "H292": [-0.66, -0.58, 0.85], "Si96": [1.04, 0.9, -0.49], "O107": [1.15, 0.56, 1.15], "Si95": [-1.93, -1.76, -0.57], "Ge87": [-0.72, 2.03, -1.72], "Si88": [2.03, -0.61, -1.98], "H290": [2.01, 2.03, -0.65], "Si175": [2.11, 0.03, 2.36], "O106": [-2.61, -2.11, 0.88], "O129": [2.35, -1.55, 2.17], "Si85": [-0.74, -3.37, -1.87], "Si84": [-3.5, -0.57, -1.83], "O205": [3.53, 0.79, 2.34], "O169": [-1.77, -1.92, 3.43], "Si160": [-2.42, -2.87, 2.28], "O100": [3.6, 2.9, 0.81], "Si78": [0.61, 3.4, -3.23], "Si75": [3.4, 0.7, -3.36], "Si275": [4.52, 1.91, 1.71], "Si89": [3.72, 3.6, -0.68], "Si86": [2.05, 4.73, -1.94], "Si83": [4.79, 2.12, -2.12]}}], "hydrogen's_vibrations_in_r²SCAN": {"charge": "0", "stretches_with_only_that_bond's_atoms_moving_per_cm": [{"bond": "Si96–H290", "length_angstrom": 1.492, "with_H": {"harmonic": 2128, "anharmonic_fundamental": 2045}, "with_D": {"harmonic": 1531, "anharmonic_fundamental": 1488}}, {"bond": "O291–H292", "length_angstrom": 0.964, "with_H": {"harmonic": 3773, "anharmonic_fundamental": 3603}, "with_D": {"harmonic": 2747, "anharmonic_fundamental": 2656}}]}, "higher_forms_with_the_passivant": {"charge 0": {"r²SCAN": [{"eV_higher": 0.11, "net_spin_moment_mu_B": 0, "new_bonds_angstrom": {"Si95–H290": 1.49, "Si96–O291": 1.66, "O291–H292": 0.96}}, {"eV_higher": 1.23, "net_spin_moment_mu_B": 0, "new_bonds_angstrom": {"Si88–H290": 1.49, "Si95–O291": 1.74, "Si96–O291": 1.91, "O291–H292": 0.98}, "broken_bonds_angstrom": {"Si88–Si96": 4.2}}]}}, "charges_tried_and_not_held_with_the_passivant": {"r²SCAN": {"+2": "a hole lay in the stack's own filled states, wholly or in part", "+1": "a hole lay in the stack's own filled states, wholly or in part", "−1": "an electron lay in the stack's own empty states, wholly or in part", "−2": "an electron lay in the stack's own empty states, wholly or in part"}}, "run_times": ["r²SCAN relaxation in our DFT code, 20 runs (288 to 291 atoms): 195 to 1,025 s each on 16 vCPUs (AMD EPYC, Intel Xeon, Intel Xeon 6975P-C).", "search of the defect's forms with the learned potential PET-MAD, 4 runs (288 to 291 atoms): 460 to 677 s each on 16 vCPUs (AMD EPYC, Intel Xeon).", "r²SCAN single point with a search for lower states in our DFT code, 5 runs (288 to 291 atoms): 234 to 1,680 s each on 32 vCPUs (AMD EPYC, Intel Xeon).", "r²SCAN rough single points on the proposed forms in our DFT code, 7 runs (288 to 291 atoms): 86 to 591 s each on 16 vCPUs (AMD EPYC, Intel Xeon).", "r²SCAN relaxation in our DFT code, 4 runs (288 to 291 atoms): 224 to 914 s each on 32 vCPUs (AMD EPYC, Intel Xeon).", "relaxations with a learned potential, and not DFT, 6 runs (288 to 291 atoms): 6 to 13 s each on one shared H100.", "HSE06 relaxation in our DFT code, 2 runs (289 to 291 atoms): 642 to 874 s each on 32 vCPUs (AMD EPYC, AMD EPYC 9755).", "HSE06 single point with a search for lower states in our DFT code, 4 runs (288 to 289 atoms): 66 to 87 s each on one H200.", "HSE06 relaxation in our DFT code, 3 runs (288 atoms): 23 to 48 s each on one H200.", "HISS single point with a search for lower states in our DFT code, 3 runs (288 atoms): 81 to 100 s each on one H200.", "HISS single point with a search for lower states in our DFT code, 2 runs (289 to 291 atoms): 105 to 111 s each on one H100.", "TASK single point with a search for lower states in our DFT code, 4 runs (288 to 289 atoms): 222 to 678 s each on 32 vCPUs (AMD EPYC, Intel Xeon).", "HSE06 single point with a search for lower states in our DFT code (291 atoms): 79 s on one H100.", "r²SCAN displacements of hydrogen in our DFT code (291 atoms): 1,478 s on 16 vCPUs (AMD EPYC)."]}